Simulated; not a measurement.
{"formula": "MgMoB4", "space_group": "P6/mmm", "property": "electric field gradients and quadrupole couplings", "method": {"name": "r²SCAN", "program": "dft", "known_error": "In our tests on 74 crystals, 83 quadrupole couplings of various elements lay typically 10% from the measured ones, and within 25% four times in five, though small ones can be far off."}, "notes": ["The gradients are for atoms at rest. Vzz is the tensor's principal value of largest size. A coupling is the size of eQVzz/h, for the isotope's tabulated quadrupole moment Q (Stone, IAEA, INDC(NDS)-0833, 2021)."], "caution": "Some of these results are doubtful; see the notes after them.", "values": {"sites": {"Mg": {"Vzz_1e21_V_per_m2": 0.25, "asymmetry": 0.0, "isotope": "25Mg", "quadrupole_coupling_size_MHz": 1.22, "highest_NQR_line_MHz": 0.365}, "Mo": {"Vzz_1e21_V_per_m2": -1.1, "asymmetry": 0.0, "isotope": "95Mo", "quadrupole_coupling_size_MHz": 0.587, "highest_NQR_line_MHz": 0.176}, "B": {"Vzz_1e21_V_per_m2": 0.7, "asymmetry": 0.0, "Vzz_axis": "along c", "isotope": "11B", "quadrupole_coupling_size_MHz": 0.69, "highest_NQR_line_MHz": 0.345}}}, "structure": {"cell": {"a": 3, "c": 6.97}, "sites": [["Mg", "1a", 0, 0, 0], ["Mo", "1b", 0, 0, 0.5], ["B", "4h", "1/3", "2/3", 0.2577]], "relaxed_in": "r²SCAN", "starting_structure": "a calculated one, made by putting other elements into a structure from the Materials Project or the Crystallography Open Database and relaxing it with the learned potential PET-OMat"}, "ground_state": {"method": "r²SCAN", "program": "dft", "energy_above_hull_meV_per_atom": 33, "magnetic_order": "none"}, "notes_on_the_results": {"notes": ["By Löwdin's projections, B's p orbital along the axis of Vzz holds 0.97 electrons, and the two across it 0.90 each on average. These counts move charge from anions to cations, so they compare only between sites with like neighbours, and to about 0.03 electron. In our tests an imbalance of under 0.2 electron followed the gradient poorly.", "At Mg and Mo, a coarser mesh of k-points may change the gradient by up to a quarter, or by 0.04 × 10²¹ V/m² where it is small.", "The remaining notes are on the crystal's structure and ground state.", "The crystal lies 33 meV per atom above another structure of this formula, one from OQMD in space group Immm."]}, "run_times": {"this_property": ["r²SCAN single point with electric field gradients, 2 runs (6 atoms): 8 s (8,748 k-points) and 12 s (3,969 k-points) on 4 vCPUs.", "r²SCAN single point (6 atoms, 2,023 k-points): 3 s on 4 vCPUs (AMD EPYC).", "Together these used 92 vCPU-seconds."]}}